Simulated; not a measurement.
{"formula": "Ti2IBrCl2", "space_group": "Pmn2_1", "property": "one free layer's structure and bands, and the energy to peel it off the crystal", "method": {"name": "r²SCAN+U+rVV10 (U = 1.4 eV on Ti), with HSE06 for the gap that is marked so", "program": "dft", "known_error": "Layers with moments or a Hubbard U are all but untested against measurement, and in our tests of r²SCAN+rVV10 on others its exfoliation energies lay within the wide scatter of measurements for three crystals and 35% under the one measurement for a fourth, the gaps of 11 monolayers were on average a fifth narrower than tunnelling spectra give on a substrate (which itself narrows them), and the ionisation energies of three dichalcogenides were within 0.15 eV of the usual values on a substrate, so that with the narrow gaps their affinities came out 0.4 to 0.6 eV too large, while wide-gap BN's ionisation energy was 1.5 eV too small. Those tests were all without HSE06."}, "notes": ["The gap is called direct or indirect in the zone of the layer's magnetic cell.", "Here k is in the reciprocal vectors of the layer's cell.", "The layer is polar, so its ionisation energies and affinities are for its lower face and then its upper one, by the heights in its structure.", "The layer's gap and levels depend on the Hubbard U, and on the program: in our tests on three such layers, two programs' gaps differed by 0.03 to 0.5 eV.", "The layer's other figures leave out spin–orbit coupling.", "The free layer keeps the order of spins that it has within the crystal, and no other was tried.", "The crystal's spins or orbitals distort it. The bulk structure given here averages that out, but the layer keeps it, and its strain and contacts are counted from the distorted crystal.", "The shortest contact between the crystal's layers is I–Cl.", "The layer was relaxed with about 14 Å of vacuum between its images, keeping its symmetry, and wasn't tested for distortions or unstable vibrations. Its cell is converged to about 0.3% by its stress, with any steps made between relaxations in fixed cells.", "The space group and the ground state are the bulk crystal's, as are the sizes of the errors in the later notes, though their warnings about the method hold for the layer too.", "The remaining notes are on the crystal's structure and ground state.", "In our tests on five chlorides and bromides, the gap in r²SCAN with a U was up to 1.5 eV too narrow.", "r²SCAN+U+rVV10 can choose the wrong magnetic order, or give one to a crystal that really has none."], "caution": "Some of these results are doubtful; see the notes after them.", "structure": {"free_layer": {"layer_group_in_its_standard_setting": "p1", "cell": {"a": 7.693, "b": 7.726, "gamma": 119.44}, "columns": ["element", "x", "y", "height_Å", "moment_within_its_sphere_μB"], "atoms": [["Ti", 0.0575, 0.4443, -0.144, 1.57], ["Ti", 0.0585, 0.9427, -0.144, 1.54], ["Ti", 0.5575, 0.9443, -0.144, -1.57], ["Ti", 0.5585, 0.4427, -0.144, -1.54], ["I", 0.2247, 0.2746, 1.705, 0.0], ["I", 0.7247, 0.7746, 1.705, 0.0], ["Br", 0.3914, 0.1126, -1.705, 0.0], ["Br", 0.8914, 0.6126, -1.705, 0.0], ["Cl", 0.3942, 0.6109, -1.434, 0.0], ["Cl", 0.8942, 0.1109, -1.434, 0.0], ["Cl", 0.2228, 0.7762, 1.146, 0.0], ["Cl", 0.7228, 0.2762, 1.146, 0.0]], "relaxed_in": "r²SCAN+U+rVV10 (U = 1.4 eV on Ti)"}, "bulk_crystal": {"cell": {"a": 3.887, "b": 6.658, "c": 13.015}, "sites": [["Ti", "2a", 0, -0.1167, -0.0021], ["Ti", "2a", 0, 0.6121, 0.5], ["I", "2a", 0, 0.9515, 0.639], ["Br", "2a", 0, 0.2813, 0.3785], ["Cl", "2a", 0, 0.219, 0.9003], ["Cl", "2a", 0, 0.5546, 0.0996]], "relaxed_in": "r²SCAN+U+rVV10 (U = 1.4 eV on Ti)", "starting_structure": "a calculated one from the Open Quantum Materials Database"}}, "values": {"exfoliation_energy_meV_per_Å2": 10.5, "exfoliation_energy_meV_per_atom": 45, "exfoliation_energy_from_a_better_stacking_meV_per_Å2": 11.7, "layer_band_gap_eV": 2.13, "layer_gap_is_direct": null, "layer_least_direct_gap_eV": 2.2, "layer_least_direct_gap_at": "Γ", "layer_band_gap_hse06_eV": 2.64, "layer_band_gap_with_spin_orbit_eV": 2.11, "layer_ionisation_energy_eV": [5.28, 5.21], "layer_electron_affinity_eV": [3.15, 3.08], "layer_step_in_vacuum_level_eV": 0.07, "layer_magnetic_order": "antiferromagnetic", "layer_thickness_between_outermost_nuclei_Å": 3.41, "layer_strain_when_freed_percent": 0.0, "layer_spacing_in_the_crystal_Å": 6.51, "shortest_contact_between_layers_Å": 3.84}, "ground_state": {"method": "r²SCAN+U+rVV10", "program": "dft", "energy_above_hull_meV_per_atom": 23, "magnetic_order": "antiferromagnetic"}, "notes_on_the_results": {"notes": ["By an estimate from runs of rigid layers, the crystal would gain 1.3 meV/Å² by sliding its layers to another stacking.", "The layer's gap comes out indirect, with its valence top at k = (0.5, 0) and its conduction bottom at Γ, but by under 0.1 eV, too little for the method to settle.", "In HSE06, by the DFT code, at the same positions and without spin–orbit coupling or a dipole correction, the layer's gap is 2.64 eV. The crystal's gap in HSE06 is 2.59 eV.", "In the DFT code's r²SCAN+U+rVV10, with no dipole correction, the layer's gap is 2.11 eV with spin–orbit coupling and 2.13 eV without. The run with the coupling was started with the spins along the layer's normal.", "The cell given is the layer's magnetic one, with 2 times the area of its chemical cell.", "Its electrons with a Hubbard U keep the orbitals that they fill in the crystal.", "The remaining notes are on the crystal's structure and ground state.", "The crystal's relaxation moved far from the starting structure.", "In its magnetic order, a distortion strains the crystal by up to 0.2% and shifts atoms by up to 0.02 Å, which is averaged out in the structure that is given."]}, "run_times": {"this_property": ["r²SCAN+U+rVV10 single point, 9 runs (spin-polarised): from 22 s (12 atoms, 9 k-points, cell with vacuum) to 48 s (24 atoms, 3×3×3 k-mesh) on 16 vCPUs, summing to 5.0 min.", "r²SCAN+U+rVV10 relaxation in a fixed cell, 4 runs (12 atoms, 9 k-points, spin-polarised, cell with vacuum, 4 steps): 27 to 34 s each on 16 vCPUs (Intel Xeon), summing to 2.0 min.", "r²SCAN+U+rVV10 single point with band energies, 5 runs (12 atoms, 9 k-points, spin-polarised, cell with vacuum): from 44 s (bands at 14 k-points) to 91 s (bands at 25 k-points) on 16 vCPUs (Intel Xeon), summing to 6.6 min.", "HSE06 single point with band energies, 2 runs (spin-polarised): 71 s (12 atoms, 9 k-points, bands at 3 k-points, cell with vacuum) and 2.4 min (24 atoms, 12 k-points, bands at 2 k-points) on 32 vCPUs (Intel Xeon).", "r²SCAN+U+rVV10+SOC single point with band energies (12 atoms, 9 k-points, bands at 14 k-points, cell with vacuum): 46 s on 16 vCPUs (Intel Xeon).", "Together these used 5.8 vCPU-hours."]}}